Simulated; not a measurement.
{"formula": "Bi2WO6", "space_group": "Cmc2_1", "property": "lattice thermal conductivity", "of": {"temperature_K": 300}, "method": {"name": "harmonic phonons by finite displacements in r²SCAN", "program": "Our DFT code for the forces and phonopy 4.13 for the interpolation, with our own scripts for the force constants and sums", "known_error": "In our tests of r²SCAN, 11 of 136 crystals with a measured structure had an imaginary mode, and in 7 crystals whose lowest mode was at 20i to 73i cm⁻¹, VASP's lay within 9 cm⁻¹ of it."}, "notes": ["Wavevectors q are in the reciprocal axes of the conventional cell.", "The vibrations are calculated without spin–orbit coupling, which can shift them with such heavy atoms.", "The remaining notes are on the crystal's structure and ground state.", "With spin–orbit coupling a gap in r²SCAN is usually too narrow, so it needn't be nearer the real one than the gap without."], "caution": "Some of these results are doubtful; see the notes after them.", "structure": {"cell": {"a": 16.478, "b": 5.446, "c": 5.477}, "sites": [["Bi", "8b", 0.1728, 0.2444, 0], ["W", "4a", 0, 0.2563, 0.4631], ["O", "4a", 0, 0.0557, 0.7209], ["O", "4a", 0, 0.454, 0.1211], ["O", "8b", 0.111, 0.2389, 0.3927], ["O", "8b", 0.2499, 0.4963, 0.2085]], "relaxed_in": "r²SCAN", "starting_structure": "a calculated one from the Open Quantum Materials Database"}, "values": {"conductivity_W_per_m_K": null}, "ground_state": {"method": "r²SCAN", "program": "our DFT code", "energy_above_hull_meV_per_atom": 6, "magnetic_order": "none"}, "notes_on_the_results": {"notes": ["No conductivity was calculated, since the Boltzmann equation needs every phonon to be real.", "There are imaginary modes at 2 of the 6 wavevectors that were calculated. The lowest calculated mode is 67i cm⁻¹ at the zone-boundary point q = (1, 0, 0). It has 66% of its kinetic energy on O and 34% on Bi. O moves furthest. So the crystal would distort at 0 K, unless zero-point motion prevents it. Heat can make such a structure stable, which harmonic phonons can't show.", "The remaining notes are on the crystal's structure and ground state.", "The crystal's relaxation began in space group P2_1 with 18 atoms in the primitive cell, and ended within 0.03 Å of the higher symmetry of space group Cmc2_1.", "The crystal lies 6 meV per atom above another structure of this formula, a measured one (COD 2108252) in space group Pca2_1.", "Without spin–orbit coupling, a wide gap in r²SCAN of an oxide of Bi is typically within about 10% of the measured edge of absorption."]}, "run_times": {"this_property": ["Our DFT code, r²SCAN single point (18 atoms, 96 k-points): 38 s on 4 vCPUs (Intel Xeon).", "Our DFT code, r²SCAN single point, 129 runs: from 7 s (18 atoms, 96 k-points) to 2.0 min (36 atoms, 48 k-points) on 16 vCPUs, summing to 59 min.", "Our DFT code, r²SCAN DFPT permittivity and Born charges with their ground state (18 atoms, 75 k-points, 144-point k-mesh for the field's response in a reduced basis): 88 s on 16 vCPUs (AMD EPYC).", "phonopy, phonon spectrum and thermal properties from given force constants (18 atoms): 5 s on 4 vCPUs (AMD EPYC).", "phonopy, phonon density of states from given force constants (18 atoms): 3 s on 4 vCPUs (AMD EPYC).", "Together these used 16 vCPU-hours."]}}